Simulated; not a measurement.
{"formula": "MgB2C2", "space_group": "Pnnm", "property": "surface energy and band edges", "of": {"face": "(0 1 1)", "termination": "C, with B at 0.13 Å beneath it as cut"}, "method": {"name": "r²SCAN on a slab, with HSE06 for the band edges that are marked so", "program": "dft", "known_error": "In our tests on ten faces, ionisation energies were on average 0.4 eV off in HSE06 and 0.8 in r²SCAN, and up to 1.1 and 1.7 too low (MgO), and seven faces' affinities 0.3 and 0.4 eV off on average, and up to 0.9 and 1.2; the surface energy is untested."}, "notes": ["The slab is bare and stoichiometric. A learned potential (PET-OMat) chose its cut and starting positions, from which r²SCAN relaxed it, with its middle held. A reconstruction may have been missed.", "The remaining notes are on the crystal's structure and ground state.", "The gap in r²SCAN is typically 20 to 30% too narrow, by our tests."], "caution": "Some of these results are doubtful; see the notes after them.", "structure": {"cell": {"a": 4.617, "b": 7.204, "c": 2.766}, "sites": [["Mg", "2a", 0, 0, 0], ["B", "4g", 0.3817, 0.23, 0], ["C", "4g", 0.287, 0.7205, 0]], "relaxed_in": "r²SCAN", "starting_structure": "a calculated one from the Materials Project", "slab": {"atoms": 60, "thickness_A": 15.5, "surface_cell": {"a": 4.62, "b": 7.72, "gamma": 90.0}}}, "values": {"surface_energy_J_per_m2": 2.26, "ionisation_energy_eV": 3.65, "electron_affinity_eV": 2.07, "ionisation_energy_hse06_eV": 4.05, "electron_affinity_hse06_eV": 1.8, "gap_at_face_eV": 1.58, "tensile_surface_stress_averaged_over_directions_N_per_m": -0.9, "outer_atoms_move_out_from_slab_middle_A": {"C": 0.1}}, "ground_state": {"method": "r²SCAN", "program": "dft", "energy_above_hull_meV_per_atom": 0, "magnetic_order": "none"}, "notes_on_the_results": {"notes": ["Relaxing moves Mg atoms by up to 1.0 Å, so the values are of a face that has rearranged, and may no longer end as it was cut.", "The surface stress isn't converged with thickness: a thinner slab gives -1.7 N/m.", "The cut breaks 11.2 B–C (1.59 Å) and 11.2 Mg–C (2.32 Å) bonds per nm², besides 11.2 Mg–B (2.45 Å) contacts, for the two new faces together."]}, "run_times": {"this_property": ["The learned potential PET-OMat, first guess at the structure, which DFT may not use (10 atoms): 10 s on 4 vCPUs (AMD EPYC).", "The learned potential PET-OMat, screening and relaxations of candidate slabs, 3 runs (at most 128 atoms): from 87 s (1 face) to 6.5 min (13 faces) on 16 vCPUs (AMD EPYC), summing to 9.7 min.", "r²SCAN relaxation in a fixed cell, 6 runs (cell with vacuum): from 21 s (40 atoms, 12 k-points, 4 steps) to 93 s (60 atoms, 12 k-points, 9 steps) on 16 vCPUs, summing to 5.6 min.", "r²SCAN single point, 6 runs (cell with vacuum): from 6 s (40 atoms, 15 k-points) to 35 s (60 atoms, 15 k-points) on 16 vCPUs (AMD EPYC), summing to 2.0 min.", "r²SCAN single point, 6 runs: from 5 s (10 atoms, 150 k-points) to 32 s (40 atoms, 12 k-points, cell with vacuum) on 4 vCPUs, summing to 2.0 min.", "r²SCAN single point with band energies, 3 runs (cell with vacuum): from 21 s (60 atoms, 15 k-points, bands at 22 k-points) to 40 s (50 atoms, 44 k-points, bands at 34 k-points) on 16 vCPUs (AMD EPYC), summing to 97 s.", "r²SCAN single point with band energies, 2 runs (10 atoms, 96 k-points, bands at 1 k-point): 2 to 3 s each on 4 vCPUs (AMD EPYC).", "HSE06 single point with band energies (10 atoms, 96 k-points, bands at 3 k-points): 18 s on 16 vCPUs (Intel Xeon).", "HSE06 single point, 3 runs (cell with vacuum): from 2.0 min (40 atoms, 6 k-points) to 4.1 min (40 atoms, 12 k-points) on 16 vCPUs (AMD EPYC), summing to 10 min.", "Together these used 8.0 vCPU-hours.", "These runs were for 3 cuts of its faces together."]}}